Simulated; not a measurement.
{"formula": "Sr2YPd3Sb4", "space_group": "P-4m2", "property": "plasma frequency and Fermi velocity", "method": {"name": "r²SCAN+rVV10", "program": "The DFT code and BoltzTraP2 26.3.1", "known_error": "In our tests on 28 metals, its plasma frequencies missed the measured ones by 13% in the median and were mostly too high, most of all in the magnets Fe and FeSn, at 1.7 and 2.6 times the measured."}, "notes": ["BoltzTraP2 interpolated the bands from 1350 irreducible k-points. The sums over the Fermi surface are at 300 K, without spin–orbit coupling. The plasma frequency is Drude's, unscreened. All electrons are taken to have one mean free path λ, which isn't calculated. Correlations that make electrons heavier are left out."], "values": {"plasma_frequency_eV": 3.29, "rms_fermi_velocity_1e5_m_per_s": 4.63, "resistivity_times_mean_free_path_1e-16_ohm_m2": 26.2, "lowest_plasma_frequency_eV": 1.19, "highest_plasma_frequency_eV": 3.94, "resistivity_times_mean_free_path_along_best_axis_1e-16_ohm_m2": 19.4, "resistivity_times_mean_free_path_along_worst_axis_1e-16_ohm_m2": 89.0}, "structure": {"cell": {"a": 4.58, "c": 11.986}, "sites": [["Sr", "2g", 0, 0.5, 0.2669], ["Y", "1a", 0, 0, 0], ["Pd", "1b", 0.5, 0.5, 0], ["Pd", "2g", 0, 0.5, 0.6203], ["Sb", "1c", 0.5, 0.5, 0.5], ["Sb", "1d", 0, 0, 0.5], ["Sb", "2g", 0, 0.5, 0.8451]], "relaxed_in": "r²SCAN+rVV10", "starting_structure": "a calculated one from the Alexandria database"}, "ground_state": {"method": "r²SCAN+rVV10", "program": "dft", "energy_above_hull_meV_per_atom": 97, "magnetic_order": "none"}, "notes_on_the_results": {"notes": ["The plasma frequency is 3.94 eV in the ab plane and 1.19 along c, with a root mean square of 3.29. On their own k-mesh, these sums have 0.49 states per eV and atom at the Fermi level.", "The resistivity times λ is 19.4 × 10⁻¹⁶ Ω m² in the ab plane and 89.0 along c, with a harmonic mean of 26.2."]}, "run_times": {"this_property": ["r²SCAN+rVV10 single point with band energies, 9 runs (10 atoms, 196 k-points): from 10 s (bands at 92 k-points) to 60 s (bands at 320 k-points) on 16 vCPUs, summing to 4.7 min.", "BoltzTraP2, band interpolation and Boltzmann transport, 5 runs (10 atoms): from 3 s (5 bands, 40 irreducible k-points) to 12 s (6 bands, 1,350 irreducible k-points) on 4 vCPUs (AMD EPYC), summing to 29 s.", "Together these used 78 vCPU-minutes."]}}